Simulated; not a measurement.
{"formula": "ZrIrSi", "space_group": "Pnma", "property": "phonon-limited electrical resistivity", "method": {"name": "Harmonic phonons and their coupling to the electrons by linear response in PBEsol, with spin–orbit coupling, and then the Boltzmann equation, whose result our own script scales to the converged plasma energy", "program": "dft", "known_error": "In our tests on 16 heavy metals it gave 0.6 to 1.3 times the measured resistivities, and typically 0.85 times."}, "notes": ["The mesh of phonons stands for a supercell 12 Å wide. The electrons' smearing of 0.4 eV, with which the phonons were calculated, can hide a weak charge-density wave. For the sums over the Fermi surface, the phonons and their coupling were interpolated onto a much denser mesh.", "The resistivity that is given without an axis is the inverse of the conductivity's mean over directions, the mean free path is a mean too, and the plasma energy a root mean square.", "In our tests on 19 superconductors, which were without spin–orbit coupling, λ in PBEsol missed the value inferred from experiment by a factor of 1.4 on average.", "It's in PBEsol since we don't run r²SCAN's linear response with spin–orbit coupling."], "caution": "Some of these results are doubtful; see the notes after them.", "structure": {"cell": {"a": 6.565, "b": 3.964, "c": 7.395}, "sites": [["Zr", "4c", 0.0169, 0.25, 0.1825], ["Ir", "4c", 0.1511, 0.25, 0.566], ["Si", "4c", 0.2795, 0.25, 0.8826]], "relaxed_in": "r²SCAN", "starting_structure": "a calculated one from the Materials Project"}, "values": {"resistivity_300K_microohm_cm": 91, "resistivity_by_axis_300K_microohm_cm": {"a": 120, "b": 94, "c": 70}, "resistivity_rise_300K_percent_per_K": 0.37, "resistivity_77K_microohm_cm": 14, "resistivity_of_8nm_wire_along_best_of_three_axes_300K_microohm_cm": 82, "current_weighted_mean_free_path_300K_nm": 2.2, "drude_lifetime_300K_fs": 7.4, "electronic_thermal_conductivity_by_wiedemann_franz_300K_W_per_m_K": 8.1, "plasma_energy_eV": 2.7, "plasma_energy_by_axis_eV": {"a": 2.2, "b": 2.7, "c": 3.1}, "root_mean_square_fermi_speed_1e6_m_per_s": 0.27, "states_of_both_spins_at_fermi_level_per_eV_per_atom": 0.59, "electron_phonon_coupling_lambda": 0.56, "transport_electron_phonon_coupling": 0.58, "phonon_energy_below_which_half_of_the_transport_coupling_lies_meV": 15, "phonon_energy_below_which_half_of_the_resistivity_at_77K_lies_meV": 14}, "ground_state": {"method": "r²SCAN", "program": "dft", "energy_above_hull_meV_per_atom": 0, "magnetic_order": "none"}, "notes_on_the_results": {"notes": ["The values aren't for the structure given, but for the one to which it relaxes again in PBEsol without spin–orbit coupling, where its volume is 1.6% smaller.", "In μΩ cm, the resistivity is 1207 times the transport coupling, λ_tr, over the square of the plasma energy in eV, times 0.94 for how fully 300 K excites the phonons, and times 1.00 for the rest: the current favours the states that scatter least, and the bands change within kT of the Fermi level. The rise with temperature and the value at 77 K are by Ziman's formula, which at 77 K lay 10 to 80% above the full Boltzmann equation in our tests.", "The mean free path is so short that a real crystal's resistivity would begin to saturate, below the value given. The wire is a square one along c, the best of three directions at right angles, whose walls scatter every electron diffusely. Wires in other directions may differ: in our two tests on cubic metals, they gave up to 7% more in NiAl, and about twice as much in ReO₃.", "The mean free path isn't scaled to the converged plasma energy, and its convergence with the mesh for the Fermi surface wasn't checked. With an eighth of the points on the mesh for the Fermi surface, the resistivity comes out within 1%, and the wire's differs by under 1%. The full mesh's density of states is within 3% of the converged one. The phonons' own mesh wasn't refined. At q = (0, 0, 0.5), q = (0, 0.5, 0), q = (0, 0.5, 0.5), q = (0.5, 0, 0.5), q = (0.5, 0.5, 0) and q = (0.5, 0.5, 0.5) in the reciprocal axes of the cell that is given, where a distortion would double the primitive cell, the phonons are merely interpolated, so an instability there could be missed."]}, "run_times": {"this_property": ["PBEsol single point, 2 runs (12 atoms): 6 s (54 k-points) and 32 s (450 k-points) on 4 vCPUs (Intel Xeon).", "PBEsol relaxation (12 atoms, 224 k-points, 6 steps): 28 s on 4 vCPUs (Intel Xeon 6975P-C).", "PBEsol+SOC DFPT electron–phonon coupling with its ground state, Boltzmann resistivity and Eliashberg equations (12 atoms, 324 k-points, 12-point q-mesh, 6,144-point fine k- and q-mesh): 2.9 h on 60 vCPUs (Intel Xeon).", "Together these used 176 vCPU-hours."]}}